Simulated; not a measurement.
{"formula": "SrPuCl6", "space_group": "R-3", "property": "orbital make-up of the electronic states", "method": {"name": "r²SCAN+U (U = 1 eV on Pu), with Löwdin's projections of the states", "program": "dft", "known_error": "We haven't tested it with a U on an f shell, and without a U another choice of orbitals often changes a share by 10 to 60% of itself, and typically moves a centre by 0.1 eV, or by 0.3 for an early metal's d and 0.7 for a metal's p."}, "notes": ["The DFT code projects the states on free atoms' orbitals, made orthogonal by Löwdin's method, and our own script averages over energy, so counts and shares are approximate.", "A shell's centre is the mean energy of the middle 80% of its filled states, over all its element's atoms, and its marks are the means around their 10% and 90% points. Its count includes its share of the bonds, so a formally empty shell has one too.", "Energies are from the valence-band top, and states are counted down to −12 eV, or −17 for Pu 6d and Cl 3p. A shell may have gaps between its marks, so its centre is a mean and needn't be a level. Weight in a distant band can pull a mark far out, and the centre too.", "The U lowers the filled states of the shell that it acts on and raises the empty ones, so these figures depend on its size.", "In reality the 5f states of Pu are much changed by spin–orbit coupling and by correlation, which are left out, so their figures are only a rough guide.", "The shares of the highest filled and the lowest empty state are means over any states that are degenerate with them. Those within 0.3 eV can differ, since a flatter band nearby can outweigh that state.", "The rest of the states lies in shells that aren't named, such as most elements' outer s, or in no orbital, as between the atoms. Most metals' empty p shells aren't projected on, so their neighbours' counts and shares take in part of that weight.", "The empty d shell of Sr is projected on for the shares, and not for the counts.", "The d shells of Sr and Pu are wide enough to take in part of the neighbours' states, so their weight in the filled states can be too high.", "The remaining notes are on the crystal's structure and ground state.", "r²SCAN+U can choose the wrong magnetic order, or give one to a crystal that really has none."], "caution": "The crystal's structure or ground state is in some doubt; see the notes after the results.", "values": {"filled_shells": {"Pu 6d": {"electrons_per_atom": 2.2, "centre_eV": null, "lower_mark_eV": null, "upper_mark_eV": -1.5}, "Pu 5f": {"electrons_per_atom": 4.8, "centre_eV": -1.55, "lower_mark_eV": -2.2, "upper_mark_eV": -0.3}, "Cl 3p": {"electrons_per_atom": 5.4, "centre_eV": -1.32, "lower_mark_eV": -2.5, "upper_mark_eV": -0.4}}, "shares_within_0.3_eV_of_the_valence_band_top_percent": {"Cl 3p": 69, "Pu 5f": 29, "Sr 4d": 1, "the rest": 1}, "shares_within_0.3_eV_of_the_conduction_band_bottom_percent": {"Pu 5f": 85, "Cl 3p": 13, "the rest": 2}, "shares_of_the_highest_filled_state_percent": {"Cl 3p": 64, "Pu 5f": 35, "the rest": 1}, "shares_of_the_lowest_empty_state_percent": {"Pu 5f": 94, "Cl 3p": 4, "the rest": 1}, "other_spins_edge_below_the_valence_band_top_eV": 0.37, "other_spins_edge_above_the_conduction_band_bottom_eV": 1.07, "top_and_bottom_have_opposite_spins": false}, "structure": {"cell": {"a": 6.664, "c": 19.486}, "sites": [["Sr", "3a", 0, 0, 0], ["Pu", "3b", 0, 0, 0.5], ["Cl", "18f", 0.0177, 0.3227, 0.4199]], "relaxed_in": "r²SCAN+U (U = 1 eV on Pu)", "starting_structure": "a calculated one from the Open Quantum Materials Database"}, "ground_state": {"method": "r²SCAN+U", "program": "dft", "energy_above_hull_meV_per_atom": 15, "magnetic_order": "ferromagnetic", "kind_of_order_is_decided_in_this_method": false}, "notes_on_the_results": {"notes": ["Part of Pu 6d lies far down, among the s bands, which pull its lower mark down to −13.6 eV, and can pull its centre too, which comes out at −4.68 eV, so neither is given as a value.", "The remaining notes are on the crystal's structure and ground state.", "The ground state's moments on plutonium are the spins alone, without the orbital moments that spin–orbit coupling brings. The real moments on plutonium, and their order, may be quite different, or they may vanish.", "The magnetic order is undecided, since the lowest states are too close to rank with confidence.", "The gap depends on the order: in r²SCAN+U and on the same k-points, another state, with opposed spins and no net moment, has a gap that is 0.09 eV wider.", "The electrons with a U may settle in several states, and this is the lowest that a search found in this cell."]}, "run_times": {"this_property": ["r²SCAN+U single point with density of states, 2 runs (8 atoms, 5×5×5 k-mesh, 10×10×10 k-mesh for the density of states, spin-polarised): 18 to 19 s each on 16 vCPUs (AMD EPYC).", "Of these, the runs added for the analysis of the shells (methods run: r²SCAN+U) used 5.1 vCPU-minutes.", "Of these, the runs added for the analysis of the band edges (methods run: r²SCAN+U) used 4.8 vCPU-minutes.", "A calculation may also rest on runs that weren't added for it."]}}